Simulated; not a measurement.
{"formula": "CuAg4Ga2", "space_group": "Cmmm", "property": "orbital make-up of the electronic states", "method": {"name": "r²SCAN, with Löwdin's projections of the states", "program": "our DFT code", "known_error": "In our tests on 61 crystals, our DFT code and VASP agreed within 0.05 eV on a centre and 1 point on a share nine times in ten, but another choice of orbitals often changes a share by 10 to 60% of itself, and typically moves a centre by 0.1 eV, or by 0.3 for an early metal's d and 0.7 for a metal's p."}, "notes": ["Our DFT code projects the states on free atoms' orbitals, made orthogonal by Löwdin's method, and our own script averages over energy, so counts and shares are approximate.", "A shell's centre is the mean energy of the middle 80% of its filled states, over all its element's atoms, and its marks are the means around their 10% and 90% points. Its count includes its share of the bonds, so a formally empty shell has one too.", "Energies are from the Fermi level, and states are counted down to −12 eV, or −17 for Ga 4s and Ga 4p. A shell may have gaps between its marks, so its centre is a mean and needn't be a level. Weight in a distant band can pull a mark far out, and the centre too.", "Densities of states are of both spins, and are converged to about 5%, except beside narrow peaks and in dips. Those at the Fermi level are averaged over about 0.1 eV, so beside a steep edge they take in its tail.", "The rest of the states lies in shells that aren't named, such as most elements' outer s, or in no orbital, as between the atoms. Most metals' empty p shells aren't projected on, so their neighbours' counts and shares take in part of that weight."], "values": {"filled_shells": {"Cu 3d": {"electrons_per_atom": 9.7, "centre_eV": -3.19, "lower_mark_eV": -4.6, "upper_mark_eV": -2.6}, "Ag 4d": {"electrons_per_atom": 9.8, "centre_eV": -5.09, "lower_mark_eV": -6.2, "upper_mark_eV": -3.7}, "Ga 4s": {"electrons_per_atom": 1.4, "centre_eV": -6.72, "lower_mark_eV": -9.4, "upper_mark_eV": -1.7}, "Ga 4p": {"electrons_per_atom": 2.6, "centre_eV": -3.45, "lower_mark_eV": -6.9, "upper_mark_eV": -0.5}}, "states_at_the_fermi_level_per_eV_per_atom": 0.29, "mean_states_per_eV_per_atom_in_ranges_from_the_fermi_level": {"−1.5 to 0 eV": 0.31, "−0.3 to 0 eV": 0.32, "0 to 0.3 eV": 0.25, "0 to 1.5 eV": 0.25}, "shares_at_the_fermi_level_percent": {"Ga 4p": 44, "Ag 4d": 11, "Ga 4s": 8, "Cu 3d": 4, "the rest": 33}, "states_at_the_fermi_level_per_eV_per_atom_of_its_element": {"Cu 3d": 0.074, "Ag 4d": 0.055, "Ga 4s": 0.085, "Ga 4p": 0.44}}, "structure": {"cell": {"a": 7.349, "b": 7.689, "c": 4.177}, "sites": [["Cu", "2a", 0, 0, 0], ["Ag", "4e", 0.25, 0.25, 0], ["Ag", "4h", 0.3113, 0, 0.5], ["Ga", "4j", 0, 0.1942, 0.5]], "relaxed_in": "r²SCAN", "starting_structure": "a calculated one from the Alexandria database"}, "ground_state": {"method": "r²SCAN", "program": "our DFT code", "energy_above_hull_meV_per_atom": 89, "magnetic_order": "none"}, "notes_on_the_results": {"notes": ["Within 1.5 eV of the Fermi level the density of states, per eV and atom and averaged over about 0.1 eV, is highest (0.36) at −1.05 eV. Within 1.5 eV of the Fermi level it is lowest (0.20) at +1.35 eV."]}, "run_times": {"this_property": ["Our DFT code, r²SCAN single point with density of states (7 atoms, 441 k-points, 2,704-point k-mesh for the density of states): 18 s on 16 vCPUs (AMD EPYC)."]}}